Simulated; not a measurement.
{"formula": "MnCo3Ga2", "space_group": "Cmmm", "property": "Bader charges", "method": {"name": "r²SCAN, with Bader's analysis of the density", "program": "our DFT code", "known_error": "In our tests on over 100 crystals, our DFT code's and VASP's mean charges of an element differed by 0.01 e in the median, and by about 0.3 e at most, in perchlorates, where our DFT code's match a calculation with all the electrons."}, "notes": ["Sites are numbered by element in the order of the structure's list, and are given only where an element's atoms differ by 0.05 e or more.", "A Bader charge is not an oxidation state: in a salt it's usually smaller, and in an alloy it also counts how the atoms share the space.", "Our own script averages the atoms' charges, and gives any maximum of the density on a bond between two like atoms of a non-metal or metalloid to those atoms.", "Electrons between the atoms, as in an electride, count as an atom's unless the density has a maximum there.", "The remaining notes are on the crystal's structure and ground state.", "r²SCAN puts the magnetic metals Cr, Fe and Co too low in energy beside many of their compounds, so one that has been made can seem unstable, most of all where that element is among its competing phases.", "r²SCAN can give a metal moments that are too large, or that the real one lacks, and can choose the wrong order."], "values": {"mean_charges_e": {"Mn": 0.55, "Co": -0.34, "Ga": 0.24}, "charges_of_unlike_sites_e": {"Co1": -0.39, "Co2": -0.32}, "mean_basin_volumes_Å3": {"Mn": 10.5, "Co": 12.2, "Ga": 11.8}}, "structure": {"cell": {"a": 3.989, "b": 11.938, "c": 2.967}, "sites": [["Mn", "2a", 0, 0, 0], ["Co", "2c", 0.5, 0, 0.5], ["Co", "4j", 0, 0.1702, 0.5], ["Ga", "4i", 0, 0.339, 0]], "relaxed_in": "r²SCAN", "starting_structure": "a calculated one from the Alexandria database"}, "ground_state": {"method": "r²SCAN", "program": "our DFT code", "energy_above_hull_meV_per_atom": 14, "magnetic_order": "antiferromagnetic"}, "notes_on_the_results": {"notes": ["The remaining notes are on the crystal's structure and ground state.", "The crystal lies 14 meV per atom above another structure of this formula, one built by analogy with a form of TiCo₃Ga₂, in space group P-3m1."]}, "run_times": {"this_property": ["Our DFT code, r²SCAN single point with Bader charges (12 atoms, 594 k-points, spin-polarised): 31 s on 16 vCPUs (AMD EPYC)."]}}